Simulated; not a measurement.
{"formula": "TlTaOI4", "space_group": "C2", "property": "spin–orbit splittings at the band edges", "method": {"name": "r²SCAN with spin–orbit coupling", "program": "dft", "known_error": "In our tests on 11 semiconductors with no atom heavier than tellurium, r²SCAN's split-off energies were typically 5% under the measured ones (in Carrier and Wei, arXiv:cond-mat/0403409), while its gaps are usually too narrow, and its spin splittings have had only one test against measurement (Sakano et al., arXiv:1205.3005)."}, "notes": ["The bands, and so the gap, were made self-consistent with spin–orbit coupling, with no atom moved.", "Coordinates of k are in the reciprocal axes of the conventional cell.", "The remaining notes are on the crystal's structure and ground state.", "With spin–orbit coupling a gap in r²SCAN+rVV10 is usually too narrow, so it needn't be nearer the real one than the gap without."], "caution": "The crystal's structure or ground state is in some doubt; see the notes after the results.", "structure": {"cell": {"a": 14.495, "b": 3.924, "c": 8.207, "beta": 106.79}, "sites": [["Tl", "2a", 0, 0, 0], ["Ta", "2b", 0, 0.5295, 0.5], ["O", "2b", 0, 0.0026, 0.5], ["I", "4c", 0.1405, 0.497, 0.3327], ["I", "4c", 0.1439, 0.4977, 0.8088]], "relaxed_in": "r²SCAN+rVV10", "starting_structure": "a calculated one, made by putting other elements into a structure from the Materials Project or the Crystallography Open Database and relaxing it with the learned potential PET-OMat"}, "values": {"r²SCAN_gap_without_the_coupling_eV": 0.96, "r²SCAN_gap_with_the_coupling_eV": 0.7, "valence_top_at": "zone-boundary point k = (0, 0, 0.5)", "conduction_bottom_at": "near k = (0.49, 0.5, 0)", "valence_spin_splitting_meV": 0, "valence_spin_splitting_coefficient_α_eV_Å": 0.13, "conduction_spin_splitting_meV": 0, "conduction_spin_splitting_coefficient_α_eV_Å": "under 0.05"}, "ground_state": {"method": "r²SCAN+rVV10", "program": "dft", "energy_above_hull_meV_per_atom": 0, "magnetic_order": "none"}, "notes_on_the_results": {"notes": ["Without the coupling, neither edge is a threefold level that lies clear of the other bands, so no split-off energy is given.", "Spins at the valence edge: the band's two branches lie within 1 meV of each other. Near the zone-boundary point k = (0, 0, 0.5) they part by 2αk, with a linear coefficient α of 0.13 eV Å along [2 0 3] and next to nothing across it. The spins keep mostly to one axis, roughly along [1 0 0]. Their component along it makes up 99% of their squared length, with each direction of k weighted by its splitting squared. Rashba's pattern makes up 26% of the spins' squared length, with the same weights.", "Spins at the conduction edge: the band's two branches lie within 1 meV of each other. Near the zone-boundary point k = (0.5, 0.5, 0) they have no splitting that is linear in k, or one with a coefficient under 0.05 eV Å. The fit gives about 0.049, which is too small to be resolved here.", "The remaining notes are on the crystal's structure and ground state.", "At its size, the gap in r²SCAN+rVV10 is typically 20 to 40% too narrow, by our tests, and can be under half the real one."]}, "run_times": {"this_property": ["r²SCAN single point, 2 runs (7 atoms): 8 s (48 k-points) and 22 s (200 k-points) on 4 vCPUs (Intel Xeon 6975P-C).", "r²SCAN single point with band energies, 3 runs (7 atoms, 108 k-points): from 29 s (bands at 15 k-points) to 33 s (bands at 180 k-points) on 4 vCPUs (Intel Xeon), summing to 93 s.", "r²SCAN+SOC single point with band energies (7 atoms, 80 k-points, with a search for the band edges over many further k-points): 62 s on 16 vCPUs (Intel Xeon).", "Together these used 25 vCPU-minutes."]}}